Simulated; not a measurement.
{"formula": "C6H6BNO4", "space_group": "P2_1/c", "property": "band gap", "method": {"name": "HSE06, without phonons or spin–orbit coupling, but for the values that name the coupling", "program": "dft", "known_error": ""}, "notes": ["HSE06's band edges were sought on its k-mesh, at points where the ground state's bands lie at or near their edges, and where its own levels pointed to a narrower gap. So a place that symmetry doesn't fix is usually taken from those bands, and is only rough.", "Coordinates of k are in the reciprocal axes of the conventional cell."], "values": {"band_gap_eV": 3.45, "gap_type": "indirect", "valence_top_at": "zone-boundary point k = (0.5, 0, 0)", "conduction_bottom_at": "Γ", "least_direct_gap_eV": 3.5, "least_direct_gap_at": "near k = (0.43, 0, −0.06)", "band_gap_with_spin_orbit_eV": 3.45}, "structure": {"cell": {"a": 8.013, "b": 7.522, "c": 11.745, "beta": 102.15}, "sites": [["C", "4e", 0.1063, 0.1607, 0.4364], ["C", "4e", 0.1447, 0.2371, 0.037], ["C", "4e", 0.1856, 0.5006, 0.9253], ["C", "4e", 0.268, 0.2002, 0.6292], ["C", "4e", 0.3059, 0.567, 0.0189], ["C", "4e", 0.3463, 0.037, 0.6202], ["H", "4e", 0.0804, 0.1124, 0.0431], ["H", "4e", 0.1504, 0.5722, 0.8439], ["H", "4e", 0.2429, 0.6613, 0.3622], ["H", "4e", 0.3025, 0.223, 0.2087], ["H", "4e", 0.441, 0.5116, 0.1937], ["H", "4e", 0.4326, 0.0803, 0.9066], ["B", "4e", 0.3916, 0.7457, 0.5138], ["O", "4e", 0.0481, 0.6382, 0.2521], ["O", "4e", 0.1176, 0.6541, 0.6437], ["O", "4e", 0.3415, 0.6296, 0.4227], ["O", "4e", 0.4807, 0.1977, 0.8967], ["N", "4e", 0.0276, 0.7203, 0.1588]], "relaxed_in": "r²SCAN+rVV10", "starting_structure": "a measured one from the Crystallography Open Database"}, "ground_state": {"method": "r²SCAN+rVV10", "program": "dft", "energy_above_hull_meV_per_atom": 405, "band_gap_eV": 2.66, "magnetic_order": "none"}, "notes_on_the_results": {"notes": ["Spin–orbit coupling doesn't change the gap in r²SCAN on this structure, and so is taken not to change HSE06's.", "The remaining notes are on the crystal's structure and ground state.", "Its volume ends 6% smaller than in the measured structure from which it began. The calculation leaves out thermal and zero-point expansion."]}, "run_times": {"this_property": ["HSE06 single point with band energies (72 atoms, 18 k-points, bands at 7 k-points): 43 s on 32 vCPUs (Intel Xeon).", "r²SCAN single point, 2 runs (72 atoms): 13 s (18 k-points) and 27 s (60 k-points) on 16 vCPUs (Intel Xeon).", "r²SCAN single point with band energies, 3 runs (72 atoms, 18 k-points): from 14 s (bands at 20 k-points) to 31 s (bands at 44 k-points) on 16 vCPUs, summing to 68 s.", "r²SCAN+SOC single point with band energies (72 atoms, 18 k-points, with a search for the band edges over many further k-points): 53 s on 16 vCPUs (Intel Xeon).", "Together these used 66 vCPU-minutes.", "Of these, the runs added for a study of the band edges with spin–orbit coupling (methods run: r²SCAN, r²SCAN+SOC) used 43 vCPU-minutes.", "A calculation may also rest on runs that weren't added for it."]}}